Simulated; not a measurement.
{"title": "On HfF₄(100), Sn(CH₃)₄ hands one CH₃ to one Hf atom, and leaves with one of the surface's halogen atoms", "sort": "barrier of a ligand exchange", "process": "A model of a step in thermal atomic layer etching. Materials and reagents are varied systematically, so this pair needn't be a known or workable etch.", "equation": "F* + Sn(CH₃)₄ → CH₃* + SnF(CH₃)₃", "notation": "A star marks what is bound to the surface. Each gas is the one written molecule, though some would condense or form dimers, as those of Al and Ga do strongly.", "surface": "HfF₄(100). The reacting atom is one of the top Hf atoms, chosen for its low coordination. It starts with 6 F as neighbours, of which 1 F is terminal. Only paths that hand the ligand to that atom were searched.", "series": [{"series": "On fluorides and fluorinated surfaces, Sn(CH₃)₄ hands one CH₃ to a metal atom, and leaves with one of the surface's halogen atoms", "what_changes": "the surface", "here": "HfF₄(100)"}, {"series": "On HfF₄(100), a reagent hands one CH₃ to one Hf atom, and leaves with one of the surface's halogen atoms", "what_changes": "the reagent", "here": "Sn(CH₃)₄"}], "method": {"slab": "The slab was cut from the crystal, at r²SCAN+rVV10's lattice, as a stoichiometric and nonpolar one whose ending the learned potential PET-MAD chose. Both its sides were relaxed in r²SCAN+rVV10 before its lowest atoms were held. For this record DFT relaxed all but the 54 held atoms of the slab's 160 (Hf₃₂F₁₂₈), in a periodic cell of 12.51 by 12.51 Å at 104° (1.52 nm²) that is 32.5 Å high.", "dft": "Plane-wave PAW DFT, with a cutoff of 570 eV (around which the plane waves fade out), the Γ point alone, Gaussian smearing of 0.02 eV and a dipole correction. Each gas is one molecule in a box, at the same cutoff. Structures were converged on r²SCAN+rVV10's own forces, to 0.03 eV/Å unless a doubt says otherwise, by our optimiser, in which a learned potential only chooses the next point. Each energy is then a single point with a search for lower electronic states, magnetic ones included. The values in HSE06-D3(BJ), rev-vdW-DF2, RPBE and ωB97M-V are such single points on r²SCAN+rVV10's structures, and not those methods' own minima or saddles. RPBE has no dispersion term, so can put a state that dispersion binds, as it does a large adsorbed molecule, far too high.", "search": "Paths were searched with the potential PET-MAD (PET-MAD-S 1.6, learned from r²SCAN without spin), with D3(BJ) added. From 60 choices of reacting atoms it relaxed 224 poses with the bonds half made, tried to climb from 43 of them to saddles, and drove the bonds from 20 other starts, and found 23 paths, repeats included. The choices were of these sorts: Sn goes to a terminal F of the same Hf atom; Sn goes to a terminal F that isn't bonded to that Hf atom; Sn goes to a bridging F of the same Hf atom; Sn goes to a bridging F that isn't bonded to that Hf atom. 5 of the lowest paths were then tried in the DFT run that gave the path that was first chosen. Each saddle has a negative curvature in DFT, and was followed down on both sides. A lower path, or another reaction altogether, may exist. Any barrier between the gas and the path's start wasn't searched for in DFT. Where a path's products lie above its saddle, it was ranked mostly by their energy in the potential. The potential also searched for deeper bound states, from about 30 starts in which the ligand had already passed.", "zero_point_terms": "They are harmonic, from the vibrations of 15 atoms at and around the reacting bonds, with all the others held. None is given for a value whose free molecule isn't wholly among those atoms.", "warnings": "The optimiser's points go through the program's interface for dynamics, which can warn of a trajectory's energy whenever the search jumps to an unrelated structure. A real change of electronic state at a given structure shows against its single point, and is then listed as a doubt."}, "known_errors": ["This sort missed our check against the temperatures at which chlorosilanes begin to exchange Cl for F on fluoride powders, which tests only an order. Over 14 cases, the path's highest point over the free reagent in r²SCAN+rVV10 put 16 of 22 like pairs (73%) in the measured order, where the mark was 75% and chance gives 50%. No other reagent or sort of surface was tested. Si(CH₃)₄, which doesn't react, lay above SiCl₄ on 5 of the 5 fluorides that have both values, where the mark was 5 of 6. No single step's measured barrier was found.", "A search with twice the effort and another seed led DFT to a highest saddle or a product over 0.1 eV lower in 8 of 28 repeated cases (by up to 1.19 eV), and to another sort of outcome in 3. On bare oxides alone, it found a lower one in 4 of 7. A finer k-mesh changed 14 cases' energies by 0.003 eV on average (0.4% of their mean size), and by at most 0.01.", "Molecules and crystals passed our check of the changes between like cases, against measured or tabulated enthalpies, which include the vibrations that these energies lack. r²SCAN+rVV10's mean errors, with their shares of the enthalpies' mean size, were 0.17 eV (5%) for 19 sublimations of halides, 0.10 eV (9%) for 13 gaseous dimers and adducts, 0.31 eV (33%) for 9 gas reactions that each exchange two to four F for Cl (half of it from InF₃ alone) and 0.33 eV (35%) for 4 reactions that form gaseous acetylacetonates. In the first two groups its values mostly lie above the enthalpies. On r²SCAN+rVV10's structures the four shares were 4, 8, 50 and 52% in HSE06-D3(BJ); 11, 10, 39 and 46% in rev-vdW-DF2; 43, 42, 41 and 53% in RPBE; 4, 5, 35 and 24% in ωB97M-V.", "Energies are electronic ones, extrapolated to no smearing, with no zero-point, thermal or entropy terms and no spin–orbit coupling. They hold for this slab and coverage, and the slab's size wasn't varied for this case."], "reacting_bonds": {"site_and_mechanism": "Sn goes to a terminal F of the same Hf atom", "bonds_to_form": ["C166–Hf30", "Sn161–F148"], "bonds_to_break": ["Sn161–C166"], "bonds_free_to_break_or_stay": ["F148–Hf30"]}, "outcome": "One saddle was found on the path. This path's largest rise is from the path's end to the products apart. Off this path, a larger rise is the leaving molecule's desorption (with any later settling of the surface), after the exchange, from the most strongly bound state that a separate search found. ", "values": [{"quantity": "barrier", "definition": "The energy of the saddle less that of intermediate 1.", "eV": {"r²SCAN+rVV10": 0.44, "HSE06-D3(BJ)": 0.43, "rev-vdW-DF2": 0.42, "RPBE": 0.34, "ωB97M-V": 0.47}, "agreement": "The slab's 4 methods with dispersion span 0.05 eV, or 11% of r²SCAN+rVV10's value.", "zero_point_term_to_add_eV": {"r²SCAN+rVV10": -0.03}}, {"quantity": "saddle's energy from the gas", "definition": "The energy of the saddle less that of the reactants apart. It's negative where the saddle lies below the gas's level.", "eV": {"r²SCAN+rVV10": -0.2, "HSE06-D3(BJ)": -0.1, "rev-vdW-DF2": 0.05, "RPBE": 1.13, "ωB97M-V": -0.16}, "agreement": "The slab's 4 methods with dispersion disagree on the sign, and span 0.25 eV, or 125% of r²SCAN+rVV10's value. RPBE, without dispersion, has the opposite sign to r²SCAN+rVV10."}, {"quantity": "reverse barrier", "definition": "The energy of the saddle less that of the path's end.", "eV": {"r²SCAN+rVV10": 0.45, "HSE06-D3(BJ)": 0.5, "rev-vdW-DF2": 0.39, "RPBE": 0.35, "ωB97M-V": 0.51}, "agreement": "The slab's 4 methods with dispersion span 0.12 eV, or 27% of r²SCAN+rVV10's value.", "zero_point_term_to_add_eV": {"r²SCAN+rVV10": 0.01}}, {"quantity": "largest rise", "definition": "Each method's own largest rise from one state to a later one, between the reactants and the products, among the path's states that it calculated. In r²SCAN+rVV10 it's from the path's end to the products apart.", "eV": {"r²SCAN+rVV10": 1.81, "HSE06-D3(BJ)": 1.76, "rev-vdW-DF2": 1.56, "RPBE": 1.24, "ωB97M-V": 1.84}, "agreement": "The slab's 4 methods with dispersion span 0.28 eV, or 15% of r²SCAN+rVV10's value."}, {"quantity": "adsorption energy", "definition": "The energy of intermediate 1 less that of the reactants apart. It's negative where the gas binds, before it reacts. Only places near the reacting sites were searched.", "eV": {"r²SCAN+rVV10": -0.64, "HSE06-D3(BJ)": -0.53, "rev-vdW-DF2": -0.37, "RPBE": 0.79, "ωB97M-V": -0.63}, "agreement": "The slab's 4 methods with dispersion agree on the sign, and span 0.27 eV, or 42% of r²SCAN+rVV10's value. RPBE, without dispersion, has the opposite sign to r²SCAN+rVV10."}, {"quantity": "reaction energy", "definition": "The energy of the products apart less that of the reactants apart. It's negative where the step releases energy. The surface after was relaxed from this path's end, and may not be in its lowest form.", "eV": {"r²SCAN+rVV10": 1.16, "HSE06-D3(BJ)": 1.16, "rev-vdW-DF2": 1.18, "RPBE": 1.24, "ωB97M-V": 1.17}, "agreement": "The slab's 4 methods with dispersion agree on the sign, and span 0.02 eV, or 2% of r²SCAN+rVV10's value. RPBE, without dispersion, has the same sign as r²SCAN+rVV10."}, {"quantity": "reaction energy before anything leaves", "definition": "The energy of the path's end less that of the reactants apart.", "eV": {"r²SCAN+rVV10": -0.65, "HSE06-D3(BJ)": -0.6, "rev-vdW-DF2": -0.34, "RPBE": 0.78, "ωB97M-V": -0.67}, "agreement": "The slab's 4 methods with dispersion agree on the sign, and span 0.33 eV, or 51% of r²SCAN+rVV10's value. RPBE, without dispersion, has the opposite sign to r²SCAN+rVV10."}, {"quantity": "desorption energy of what leaves", "definition": "The energy of the products apart less that of the path's end. It includes the surface's relaxation afterwards, and no barrier to it was searched for.", "eV": {"r²SCAN+rVV10": 1.81, "HSE06-D3(BJ)": 1.76, "rev-vdW-DF2": 1.52, "RPBE": 0.46, "ωB97M-V": 1.84}, "agreement": "The slab's 4 methods with dispersion agree on the sign, and span 0.32 eV, or 18% of r²SCAN+rVV10's value. RPBE, without dispersion, has the same sign as r²SCAN+rVV10."}, {"quantity": "energy of the deepest bound state that a separate search found", "definition": "From the reactants apart. The potential proposed it, and DFT relaxed it. The way into it wasn't calculated. In it the exchange is done, and the molecule that is to leave is still adsorbed. It has the bonds Hf30–F148 2.08, Hf30–C166 2.19, F148–Sn161 2.11, Sn161–C162 2.11, Sn161–C170 2.12 and Sn161–C174 2.13 Å.", "eV": {"r²SCAN+rVV10": -0.83, "HSE06-D3(BJ)": -0.75, "rev-vdW-DF2": -0.5, "RPBE": 0.66, "ωB97M-V": -0.87}, "agreement": "The slab's 4 methods with dispersion agree on the sign, and span 0.37 eV, or 45% of r²SCAN+rVV10's value. RPBE, without dispersion, has the opposite sign to r²SCAN+rVV10."}, {"quantity": "rise from that state", "definition": "The energy of the leaving gas and the surface after the step, less that state's. It is the leaving molecule's desorption (with any later settling of the surface), after the exchange, from the most strongly bound state that a separate search found. It matters only if the molecule reaches that state. The other values count from the path's own states.", "eV": {"r²SCAN+rVV10": 1.99, "HSE06-D3(BJ)": 1.91, "rev-vdW-DF2": 1.68, "RPBE": 0.58, "ωB97M-V": 2.04}, "agreement": "The slab's 4 methods with dispersion span 0.36 eV, or 18% of r²SCAN+rVV10's value."}], "notes": ["Where two minima follow each other on the path, the saddle between them wasn't located. They can differ in conformation or in bonding.", "No rate is given, since the barrier or the vibrations that were calculated don't support one."], "states": {"about": "All of these are r²SCAN+rVV10's, unless a key names another method. An atom's number is its place in the cell, and a bonded neighbour is any atom within about 1.3 times the sum of the covalent radii, which at a saddle can be a mere contact. Energies count from the surface before the step, with any arriving gas far away. An imaginary wavenumber is from DFT's curvature along a direction that the optimiser's model gave, so its size is a lower limit. Stiff vibrations are the harmonic ones above 1300 cm⁻¹, of the atoms around the reacting bonds alone. A slab's gap and edges are those of the whole thin slab at its k-points, surface states and underside included, so they aren't the material's own. Where a molecule has no bound empty level, its LUMO is a state of its box. The dipole is the whole cell's, and is positive where its positive end is on top.", "in_order": [{"state": "the surface before the step", "is": "a minimum", "lengths_Å": {"F148–Hf30": 1.87}, "bonded_neighbours_Å": {"Hf30": "F148 1.87, F128 2.01, F134 2.02, F117 2.02, F139 2.04, F109 2.11", "F148": "Hf30 1.87"}, "bader_charges_e": {"Hf30": 2.91, "F148": -0.66}, "gap_eV": {"r²SCAN+rVV10": 6.05, "HSE06-D3(BJ)": 7.61}, "band_edges_from_the_vacuum_eV": {"r²SCAN+rVV10": {"highest_filled": -10.83, "lowest_empty": -4.78}, "HSE06-D3(BJ)": {"highest_filled": -11.99, "lowest_empty": -4.38}}, "dipole_e_Å": 0.0}, {"state": "the arriving gas", "is": "a molecule of SnC₄H₁₂", "lengths_Å": {"Sn161–C166": 2.15}, "stiff_vibrations_per_cm": [1457, 1458, 3041, 3126, 3127], "bonded_neighbours_Å": {"Sn161": "C170 2.15, C174 2.15, C166 2.15, C162 2.15", "C166": "H168 1.09, H167 1.09, H169 1.09, Sn161 2.15"}, "bader_charges_e": {"Sn161": 1.61, "C166": -0.39}, "homo_lumo_gap_eV": {"r²SCAN+rVV10": 6.35, "HSE06-D3(BJ)": 6.59}}, {"state": "the path's start", "is": "a minimum", "energy_eV": -0.55, "lengths_Å": {"C166–Hf30": 3.57, "Sn161–F148": 3.78, "Sn161–C166": 2.18, "F148–Hf30": 1.87}}, {"state": "intermediate 1", "is": "a minimum", "energy_eV": -0.64, "lengths_Å": {"C166–Hf30": 2.61, "Sn161–F148": 3.03, "Sn161–C166": 2.28, "F148–Hf30": 1.89}, "stiff_vibrations_per_cm": [1301, 1427, 1498, 2993, 3052, 3119], "bonded_neighbours_Å": {"Hf30": "F148 1.89, F128 2.05, F117 2.06, F134 2.07, F139 2.08, F109 2.10, H167 2.22, C166 2.61", "F148": "Hf30 1.89", "Sn161": "C174 2.14, C162 2.14, C170 2.14, C166 2.28", "C166": "H168 1.09, H169 1.09, H167 1.10, Sn161 2.28, Hf30 2.61"}, "bader_charges_e": {"Hf30": 2.87, "F148": -0.7, "Sn161": 1.62, "C166": -0.52}, "gap_eV": {"r²SCAN+rVV10": 3.34, "HSE06-D3(BJ)": 4.31}, "dipole_e_Å": 0.77, "other_bonds_since_the_reactants": "Hf30–H167 formed"}, {"state": "the saddle", "is": "a saddle", "energy_eV": -0.2, "lengths_Å": {"C166–Hf30": 2.3, "Sn161–F148": 2.37, "Sn161–C166": 2.7, "F148–Hf30": 1.96}, "angles_deg": {"Sn161–C166–Hf30": 90, "F148–Hf30–C166": 89, "C166–Sn161–F148": 72, "Hf30–F148–Sn161": 109}, "imaginary_wavenumber_per_cm": 65, "stiff_vibrations_per_cm": [1415, 1457, 2858, 3070, 3144], "bonded_neighbours_Å": {"Hf30": "F148 1.96, F128 2.06, F117 2.07, F109 2.08, F134 2.08, F139 2.13, C166 2.30, H167 2.33", "F148": "Hf30 1.96, Sn161 2.37", "Sn161": "C162 2.13, C174 2.13, C170 2.15, C166 2.70, F148 2.37", "C166": "H169 1.09, H168 1.09, H167 1.11, Hf30 2.30, Sn161 2.70"}, "bader_charges_e": {"Hf30": 2.84, "F148": -0.74, "Sn161": 1.71, "C166": -0.56}, "gap_eV": {"r²SCAN+rVV10": 3.55, "HSE06-D3(BJ)": 4.52}, "dipole_e_Å": 1.13, "other_bonds_since_the_reactants": "Hf30–H167 formed"}, {"state": "the path's end", "is": "a minimum", "energy_eV": -0.65, "lengths_Å": {"C166–Hf30": 2.2, "Sn161–F148": 2.12, "Sn161–C166": 3.77, "F148–Hf30": 2.05}, "stiff_vibrations_per_cm": [1418, 1434, 2970, 3046, 3128], "bonded_neighbours_Å": {"Hf30": "F109 2.05, F148 2.05, F128 2.07, F117 2.08, F134 2.08, F139 2.18, C166 2.20", "F148": "Hf30 2.05, Sn161 2.12", "Sn161": "C174 2.11, C162 2.13, C170 2.13, F148 2.12", "C166": "H169 1.09, H168 1.10, H167 1.10, Hf30 2.20"}, "bader_charges_e": {"Hf30": 2.8, "F148": -0.76, "Sn161": 1.76, "C166": -0.5}, "gap_eV": {"r²SCAN+rVV10": 3.25, "HSE06-D3(BJ)": 4.32}, "dipole_e_Å": 1.17}, {"state": "the surface after the step", "is": "a minimum", "lengths_Å": {"C166–Hf30": 2.16}, "stiff_vibrations_per_cm": [1396, 1404, 2979, 3059, 3079], "bonded_neighbours_Å": {"Hf30": "F128 2.01, F134 2.01, F117 2.04, F139 2.04, F109 2.17, C166 2.16", "C166": "H167 1.10, H168 1.10, H169 1.10, Hf30 2.16"}, "bader_charges_e": {"Hf30": 2.78, "C166": -0.58}, "gap_eV": {"r²SCAN+rVV10": 3.43, "HSE06-D3(BJ)": 4.54}, "band_edges_from_the_vacuum_eV": {"r²SCAN+rVV10": {"highest_filled": -7.99, "lowest_empty": -4.56}, "HSE06-D3(BJ)": {"highest_filled": -8.69, "lowest_empty": -4.15}}, "dipole_e_Å": 0.18}, {"state": "the leaving gas", "is": "a molecule of SnC₃H₉F", "lengths_Å": {"Sn161–F148": 1.95}, "bonded_neighbours_Å": {"F148": "Sn161 1.95", "Sn161": "F148 1.95, C162 2.14, C174 2.14, C170 2.14"}, "bader_charges_e": {"F148": -0.76, "Sn161": 1.84}, "homo_lumo_gap_eV": {"r²SCAN+rVV10": 6.48, "HSE06-D3(BJ)": 6.86}}]}, "structures": {"about": "Positions in Å of the reacting groups and the atoms that hold them, with the vacuum along +z. The minima and saddles are r²SCAN+rVV10's. The slab is periodic in its plane, so two bonded atoms may be printed a cell apart.", "the path's start": "Hf30 4.22 6.52 17.83; F109 5.41 5.96 16.20; F117 4.02 4.52 18.16; F128 5.88 7.57 18.27; F134 3.64 8.31 17.11; F139 2.77 6.07 16.46; F148 3.35 6.80 19.46; Sn161 6.39 5.53 21.31; C162 5.90 7.60 21.61; H163 5.53 7.73 22.63; H164 6.78 8.22 21.47; H165 5.11 7.94 20.93; C166 7.15 5.10 19.31; H167 6.39 4.94 18.53; H168 7.85 5.87 18.99; H169 7.68 4.15 19.41; C170 8.02 4.97 22.58; H171 8.26 3.92 22.45; H172 8.90 5.56 22.33; H173 7.77 5.14 23.63; C174 4.67 4.27 21.62; H175 3.81 4.66 21.08; H176 4.88 3.26 21.28; H177 4.42 4.25 22.68", "the saddle": "Hf30 4.23 6.51 17.87; F109 5.42 5.98 16.25; F117 3.88 4.48 17.98; F128 5.80 7.84 18.12; F134 3.61 8.34 17.08; F139 2.82 6.05 16.35; F148 2.64 6.86 18.96; Sn161 3.14 6.33 21.22; C162 3.82 8.32 21.58; H163 3.20 8.76 22.36; H164 4.86 8.31 21.90; H165 3.70 8.91 20.67; C166 5.33 5.76 19.75; H167 6.06 5.54 18.94; H168 5.90 6.40 20.43; H169 5.19 4.77 20.20; C170 4.00 4.77 22.43; H171 3.85 3.81 21.94; H172 5.06 4.94 22.60; H173 3.46 4.77 23.38; C174 1.04 5.96 21.08; H175 0.53 6.85 20.71; H176 0.87 5.13 20.41; H177 0.67 5.70 22.08", "the path's end": "Hf30 4.30 6.51 17.89; F109 5.41 5.99 16.25; F117 3.98 4.46 17.98; F128 5.78 7.95 17.95; F134 3.46 8.32 17.31; F139 2.79 6.02 16.39; F148 2.63 6.57 19.09; Sn161 1.92 6.25 21.06; C162 2.54 8.18 21.70; H163 2.07 8.42 22.66; H164 3.62 8.21 21.83; H165 2.24 8.91 20.96; C166 5.43 5.98 19.71; H167 6.44 5.72 19.36; H168 5.58 6.82 20.40; H169 5.06 5.11 20.26; C170 2.98 4.57 21.81; H171 3.15 3.83 21.02; H172 3.93 4.86 22.25; H173 2.35 4.11 22.57; C174 -0.13 5.87 20.71; H175 -0.66 6.76 20.38; H176 -0.21 5.08 19.97; H177 -0.56 5.51 21.65", "the deeper bound state": "Hf30 4.25 6.51 17.88; F109 5.44 5.93 16.16; F117 3.79 4.50 18.14; F128 5.74 7.94 18.01; F134 3.47 8.29 17.16; F139 2.83 6.04 16.42; F148 5.82 5.67 18.96; Sn161 6.39 5.43 20.97; C162 8.41 4.87 20.67; H163 8.91 4.77 21.64; H164 8.45 3.91 20.16; H165 8.92 5.64 20.09; C166 3.08 6.90 19.69; H167 3.17 6.18 20.50; H168 3.26 7.90 20.10; H169 2.02 6.89 19.39; C170 5.07 3.86 21.51; H171 5.15 3.68 22.58; H172 4.04 4.13 21.27; H173 5.34 2.96 20.96; C174 5.93 7.38 21.70; H175 6.70 7.68 22.41; H176 5.94 8.08 20.87; H177 4.96 7.38 22.18"}, "run_times": ["search for a molecule's low forms with the learned potential OrbMol-v2, 2 runs (14 to 17 atoms): 22 to 56 s each on 8 vCPUs (AMD EPYC, Intel Xeon).", "search for the step's paths with the learned potential PET-MAD and D3(BJ) (177 atoms): 6,823 s on 16 vCPUs (Intel Xeon).", "r²SCAN+rVV10 relaxation, with the learned potential PET-MAD choosing the steps, 16 runs (160 to 177 atoms): 63 to 634 s each on 16 vCPUs (AMD EPYC, AMD EPYC 9755, Intel Xeon, Intel Xeon 6975P-C, Intel Xeon Platinum 8488C).", "r²SCAN+rVV10 single point, with a search for lower electronic states, 23 runs (160 to 177 atoms): 182 to 547 s each on 16 vCPUs (AMD EPYC, AMD EPYC 9755, Intel Xeon, Intel Xeon 6975P-C).", "r²SCAN+rVV10 relaxation of a molecule in the DFT code, with the learned potential PET-MAD choosing the steps, 3 runs (14 to 17 atoms): 30 to 58 s each on 8 vCPUs (AMD EPYC, Intel Xeon).", "r²SCAN+rVV10 single point of a molecule in the DFT code, with a search for lower electronic states, 5 runs (14 to 17 atoms): 35 to 160 s each on 8 vCPUs (AMD EPYC, AMD EPYC 9755, Intel Xeon).", "r²SCAN+rVV10 search for saddles and their ends in the DFT code, with the learned potential PET-MAD choosing the steps, 2 runs (177 atoms): 1,724 to 5,486 s each on 16 vCPUs (Intel Xeon, Intel Xeon 6975P-C).", "rev-vdW-DF2 single point of a molecule in the DFT code, with a search for lower electronic states, 4 runs (14 to 17 atoms): 29 to 119 s each on 8 vCPUs (AMD EPYC, AMD EPYC 9755, Intel Xeon).", "RPBE single point of a molecule in the DFT code, with a search for lower electronic states, 4 runs (14 to 17 atoms): 22 to 65 s each on 8 vCPUs (AMD EPYC 9755, Intel Xeon).", "HSE06-D3(BJ) single point of a molecule in the DFT code, with a search for lower electronic states, 2 runs (14 to 17 atoms): 38 to 59 s each on 8 vCPUs (AMD EPYC, Intel Xeon).", "ωB97M-V single point of a molecule in the DFT code, with a search for lower electronic states, 2 runs (14 to 17 atoms): 343 to 426 s each on 8 vCPUs (Intel Xeon).", "rev-vdW-DF2 single point, with a search for lower electronic states, 4 runs (160 to 177 atoms): 76 to 248 s each on 16 vCPUs (AMD EPYC, AMD EPYC 9755, Intel Xeon).", "RPBE single point, with a search for lower electronic states, 4 runs (160 to 177 atoms): 57 to 157 s each on 16 vCPUs (AMD EPYC, AMD EPYC 9755).", "HSE06-D3(BJ) single point, with a search for lower electronic states, 2 runs (160 to 163 atoms): 25 to 29 s each on one H200.", "ωB97M-V single point, with a search for lower electronic states, 2 runs (160 to 163 atoms): 72 to 97 s each on one H200.", "rev-vdW-DF2 single points on 4 structures in the DFT code, with a search for lower electronic states, 2 runs (177 atoms): 732 to 880 s each on 16 vCPUs (Intel Xeon 6975P-C, Intel Xeon Platinum 8488C).", "RPBE single points on 4 structures in the DFT code, with a search for lower electronic states, 2 runs (177 atoms): 340 to 727 s each on 16 vCPUs (AMD EPYC, AMD EPYC 9755).", "HSE06-D3(BJ) single points on 4 structures in the DFT code, with a search for lower electronic states, 2 runs (177 atoms): 110 to 120 s each on one H100.", "ωB97M-V single points on 4 structures in the DFT code, with a search for lower electronic states, 2 runs (177 atoms): 341 to 346 s each on one H100.", "r²SCAN+rVV10 force constants by finite differences in the DFT code, 9 runs (160 to 177 atoms): 562 to 3,458 s each on 16 vCPUs (AMD EPYC, AMD EPYC 9755, Intel Xeon 6975P-C).", "r²SCAN+rVV10 force constants by finite differences in the DFT code, 3 runs (14 to 17 atoms): 193 to 495 s each on 8 vCPUs (AMD EPYC 9755, Intel Xeon).", "search for bound states with the learned potential PET-MAD and D3(BJ), 2 runs (177 atoms): 526 to 580 s each on 16 vCPUs (AMD EPYC, AMD EPYC 9755).", "HSE06-D3(BJ) single point, with a search for lower electronic states, 2 runs (177 atoms): 28 to 29 s each on one H100.", "ωB97M-V single point, with a search for lower electronic states, 2 runs (177 atoms): 83 to 90 s each on one H100.", "search for low forms with the learned potential PET-MAD and D3(BJ) (163 atoms): 2,060 s on 16 vCPUs (AMD EPYC).", "r²SCAN+rVV10 relaxation of a molecule in the DFT code, with the learned potential OrbMol-v2 choosing the steps, 2 runs (14 to 17 atoms): 38 to 69 s each on 16 vCPUs (AMD EPYC, Intel Xeon).", "HSE06-D3(BJ) single point of a molecule in the DFT code, with a search for lower electronic states, 2 runs (14 to 17 atoms): 37 to 43 s each on 16 vCPUs (AMD EPYC, Intel Xeon).", "ωB97M-V single point of a molecule in the DFT code, with a search for lower electronic states, 2 runs (14 to 17 atoms): 141 to 197 s each on 16 vCPUs (AMD EPYC, Intel Xeon)."]}